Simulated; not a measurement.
{"formula": "UNpGa", "space_group": "P-1", "property": "relaxed structure and formation energy", "method": {"name": "r²SCAN", "program": "dft", "known_error": "On compounds of Pa to Cm in our tests, with or without rVV10, it missed over 50 measured formation enthalpies by 0.07 to 0.08 eV per atom and 147 volumes by 2.2% on average."}, "notes": ["A learned potential took the relaxation's first steps, and DFT finished it. No distortion of lower symmetry was looked for, except any that an order of spins or orbitals brings, so the crystal may be unstable against one.", "The values with spin–orbit coupling rest on a further run, with no atom moved and the spins started along c. All the others leave it out. With Pa to Cm we haven't tested the coupling's effect on the formation energy against measurement, and it can differ much between functionals and between programs.", "The hull is built from a list of measured and predicted phases of these elements, in the same method. Most of those were relaxed by a learned potential and then loosely by DFT, which in a few left the potential's cell as it was.", "In our tests the cohesive energies of Th to Cm missed by up to 1 eV per atom.", "The states at the Fermi level are averaged over about 0.1 eV.", "A partly filled 5f shell has several states in r²SCAN, and a calculation can end in one that is up to 0.1 eV per atom above the lowest, with another gap and another ranking of the magnetic orders. In our tests, r²SCAN's volumes for metals with moments on uranium, plutonium or americium ran from 6% too small to 15% too large. An order of the 5f electrons can distort a crystal far more here than it really does: in our tests it strained a cubic one by 3.5%.", "The moments on neptunium are the spins alone, without the orbital moment, which opposes the spin and is usually as large or larger. The real moments on neptunium, and their order, may be quite different, and in many such metals they vanish.", "Uranium and neptunium have no stable isotopes, so this crystal is radioactive.", "DFT can miss strong correlation in the 5f bands of uranium and neptunium, so the real states at the Fermi level may be quite different.", "r²SCAN can give a metal moments that are too large, or that the real one lacks, and can choose the wrong order."], "caution": "Some of these results are doubtful; see the notes after them.", "structure": {"cell": {"a": 3.708, "b": 4.875, "c": 6.851, "alpha": 86.72, "beta": 74.41, "gamma": 88.99}, "sites": [["U", "2i", 0.1046, 0.2253, 0.2957], ["Np", "2i", 0.2676, 0.7529, 0.963], ["Ga", "2i", 0.4149, 0.2763, 0.6689]], "relaxed_in": "r²SCAN", "before_relaxation": {"source": "a guess, made by putting other elements into another crystal's structure, and relaxing or resizing it with learned potentials", "space_group": "Cmcm", "cell": {"a": 3.627, "b": 13.33, "c": 4.944}, "sites": [["U", "4c", 0, 0.0992, 0.25], ["Np", "4c", 0, 0.7288, 0.25], ["Ga", "4c", 0, 0.4126, 0.25]]}}, "values": {"formation_energy_eV_per_atom": -0.226, "energy_above_hull_meV_per_atom": 89, "cohesive_energy_eV_per_atom": 4.45, "band_gap_eV": 0.0, "states_at_fermi_level_per_eV_per_atom": 1.21, "unenhanced_sommerfeld_coefficient_mJ_per_K2_per_mol_of_atoms": 2.84, "density_g_per_cm3": 15.19, "volume_Å3_per_atom": 19.85, "magnetic_order": "antiferromagnetic", "kind_of_order_is_decided_in_this_method": true, "net_moment_μB_per_formula_unit": 0.0, "formation_energy_with_spin_orbit_eV_per_atom": -0.208, "band_gap_with_spin_orbit_eV": 0.0, "states_at_fermi_level_with_spin_orbit_per_eV_per_atom": 1.38, "dimensions_of_bonding": 3, "is_polar": false, "nearest_neighbours_Å": {"U–Np": 2.52, "Ga–Ga": 3.03}, "neighbours": {"U": "4 Np (2 at 2.52, 1 at 3.27 and 1 at 3.29 Å, the nearest two 95° apart), 6 Ga at 3.04 to 3.11 Å and 1 U at 3.38 Å", "Np": "4 U (2 at 2.52, 1 at 3.27 and 1 at 3.29 Å, the nearest two 95° apart), 4 Ga (2 at 3.05, 1 at 3.11 and 1 at 3.12 Å) and 4 Np at 3.07 to 3.13 Å", "Ga": "1 Ga at 3.03 Å, 6 U at 3.04 to 3.11 Å and 4 Np (2 at 3.05, 1 at 3.11 and 1 at 3.12 Å)"}, "lowest_mixture_of_other_formulas": [{"formula": "NpGa", "space_group": "Pm-3m", "share_of_atoms": 0.667, "formation_energy_eV_per_atom": -0.472, "structure_is_by_analogy": true}, {"formula": "U", "share_of_atoms": 0.333}], "energy_above_that_mixture_meV_per_atom": 89}, "notes_on_the_results": {"notes": ["The crystal's relaxation began in space group Cmcm with 6 atoms in the primitive cell, and didn't keep that symmetry.", "The formation energy is relative to α-U, α-Np and α-Ga.", "Another structure of this formula, one built by analogy with a form of UNpSi, in space group Cmcm, lies 1 meV per atom above the crystal, which counts as a tie, and has nearly the same volume.", "Spin–orbit coupling's change in the states at the Fermi level is so large that it may come from a sharp peak in the density of states, and is then unreliable."]}, "run_times": {"relaxation_and_ground_state": ["The learned potential PET-OMat, first guess at the structure, which DFT may not use (6 atoms): 11 s on 4 vCPUs (AMD EPYC).", "r²SCAN single point, 7 runs (6 atoms): from 13 s (360 k-points, light settings) to 85 s (750 k-points, spin-polarised) on 4 vCPUs (AMD EPYC), summing to 5.6 min.", "r²SCAN single point, 17 runs (spin-polarised): from 34 s to 9.9 min (both of those: 12 atoms, 192 k-points, light settings) on 16 vCPUs, summing to 43 min.", "r²SCAN relaxation, 4 runs (spin-polarised): from 68 s (6 atoms, 320 k-points, 8 steps) to 25 min (12 atoms, 180 k-points, 15 steps) on 16 vCPUs, summing to 41 min.", "r²SCAN relaxation (6 atoms, 320 k-points, 10 steps): 88 s on 4 vCPUs (AMD EPYC).", "r²SCAN single point with band energies, 2 runs (12 atoms, 480 k-points, spin-polarised): 11 min (bands at 266 k-points) and 27 min (bands at 267 k-points) on 16 vCPUs (Intel Xeon).", "r²SCAN single point with density of states (12 atoms, 100 k-points, 800-point k-mesh for the density of states, spin-polarised): 3.0 min on 16 vCPUs (Intel Xeon).", "r²SCAN+SOC single point with density of states (12 atoms, 100 k-points, 800-point k-mesh for the density of states): 33 min on 16 vCPUs (Intel Xeon).", "Together these used 43 vCPU-hours."]}}